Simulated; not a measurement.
{"formula": "Sc3Ir5Si2", "space_group": "P4/mbm", "property": "plasma frequency and Fermi velocity", "method": {"name": "r²SCAN", "program": "The DFT code and BoltzTraP2 26.3.1", "known_error": "In our tests on 28 metals, its plasma frequencies missed the measured ones by 13% in the median and were mostly too high, most of all in the magnets Fe and FeSn, at 1.7 and 2.6 times the measured."}, "notes": ["BoltzTraP2 interpolated the bands from 190 irreducible k-points. The sums over the Fermi surface are at 300 K, without spin–orbit coupling. The plasma frequency is Drude's, unscreened. All electrons are taken to have one mean free path λ, which isn't calculated. Correlations that make electrons heavier are left out."], "caution": "Some of these results are doubtful; see the notes after them.", "values": {"plasma_frequency_eV": 4.41, "rms_fermi_velocity_1e5_m_per_s": 6.88, "resistivity_times_mean_free_path_1e-16_ohm_m2": 18.2, "lowest_plasma_frequency_eV": 1.34, "highest_plasma_frequency_eV": 7.4, "resistivity_times_mean_free_path_along_best_axis_1e-16_ohm_m2": 6.75, "resistivity_times_mean_free_path_along_worst_axis_1e-16_ohm_m2": 120}, "structure": {"cell": {"a": 9.511, "c": 3.467}, "sites": [["Sc", "2a", 0, 0, 0], ["Sc", "4g", 0.173, 0.673, 0], ["Ir", "2c", 0, 0.5, 0.5], ["Ir", "8j", 0.0706, 0.2128, 0.5], ["Si", "4g", 0.3739, 0.8739, 0]], "relaxed_in": "r²SCAN", "starting_structure": "a calculated one from the Alexandria database"}, "ground_state": {"method": "r²SCAN", "program": "dft", "energy_above_hull_meV_per_atom": 19, "magnetic_order": "none"}, "notes_on_the_results": {"notes": ["The plasma frequency is 1.34 eV in the ab plane and 7.40 along c, with a root mean square of 4.41. On their own k-mesh, these sums have 0.25 states per eV and atom at the Fermi level.", "The resistivity times λ is 120 × 10⁻¹⁶ Ω m² in the ab plane and 6.75 along c, with a harmonic mean of 18.2.", "Its free electrons move almost only along one direction. Such a metal often opens a gap by a Peierls distortion, which needs a larger cell or less symmetry than the relaxation allows."]}, "run_times": {"this_property": ["r²SCAN single point with band energies, 5 runs (20 atoms, 144 k-points): from 14 s (bands at 36 k-points) to 1.7 min (bands at 320 k-points) on 16 vCPUs, summing to 4.5 min.", "BoltzTraP2, band interpolation and Boltzmann transport, 3 runs (20 atoms, 12 bands): from 3 s (36 irreducible k-points) to 4 s (84 irreducible k-points) on 4 vCPUs (AMD EPYC), summing to 10 s.", "Together these used 73 vCPU-minutes."]}}